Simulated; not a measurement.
{"material": "amorphous Si₆₃Ti₂₅B₁₂ oxide", "nominal_atomic_percent": {"B": 4.08, "O": 65.99, "Si": 21.43, "Ti": 8.5}, "how_its_cells_were_made": "The learned potential PET-MAD-S 1.6 cooled 6 melts of about 100 atoms (starting temperature 4200 to 4500 K) at 110 to 120 K/ps, with its pressure corrected to DFT's, to 45% of their starting temperature, and then to 300 K in a few ps. VASP, in r²SCAN+rVV10 without spin, then relaxed each glass's atoms and volume at 0 K. Springs kept the hot anions from pairing. So fast a quench leaves more disorder than a real glass has, and the composition may really crystallise or unmix.", "cell": "Number 6 of 6. One cell's values scatter about the glass's.", "atoms_in_the_cell": {"B": 4, "O": 64, "Si": 21, "Ti": 8}, "structure": {"method": "A learned potential's quench, last relaxed in r²SCAN+rVV10 by our DFT code.", "cubic_cell_side_angstrom": 10.938, "positions_angstrom": {"B": [[9.0, 3.87, 4.84], [6.48, 4.49, 4.96], [1.18, 2.61, 4.84], [2.14, 7.48, 6.1]], "O": [[2.6, 7.59, 10.04], [2.17, 10.77, 3.45], [8.88, 0.65, 5.58], [4.96, 8.17, 6.4], [1.58, 8.68, 5.63], [10.78, 6.44, 10.37], [10.33, 9.31, 10.92], [3.61, 9.74, 0.22], [6.92, 0.79, 9.05], [7.06, 4.34, 7.81], [6.65, 10.26, 6.26], [4.27, 5.82, 0.16], [1.22, 3.74, 5.59], [0.07, 2.89, 1.7], [0.23, 5.46, 7.41], [5.17, 2.62, 8.34], [2.05, 9.93, 8.89], [9.56, 3.89, 6.09], [0.93, 5.92, 3.38], [4.26, 1.37, 3.22], [8.82, 6.73, 3.55], [6.89, 1.92, 6.55], [2.58, 6.46, 5.36], [2.53, 8.01, 3.27], [8.67, 9.76, 8.92], [9.99, 3.88, 9.94], [5.51, 3.98, 5.8], [10.83, 8.15, 8.38], [8.98, 6.22, 8.99], [6.51, 2.88, 10.61], [10.8, 0.31, 1.62], [4.43, 6.41, 8.5], [0.37, 2.9, 7.91], [2.08, 2.51, 3.84], [9.9, 5.21, 1.35], [4.87, 9.92, 4.38], [9.78, 3.91, 3.71], [2.22, 5.25, 9.33], [10.63, 10.03, 4.41], [8.34, 3.1, 1.6], [6.38, 5.75, 4.42], [6.92, 8.29, 4.58], [7.88, 5.08, 10.86], [8.49, 9.64, 1.95], [5.57, 10.55, 1.93], [7.64, 3.8, 4.72], [6.0, 7.37, 1.94], [6.26, 9.5, 10.79], [8.71, 0.44, 0.07], [6.69, 0.82, 4.1], [2.23, 1.47, 1.42], [0.28, 1.62, 5.1], [0.54, 1.73, 10.32], [4.85, 0.93, 10.53], [9.37, 1.49, 8.76], [2.1, 7.49, 7.47], [0.07, 8.29, 2.46], [3.63, 5.62, 3.02], [8.24, 6.5, 6.09], [6.7, 7.48, 8.22], [4.48, 9.0, 8.81], [0.08, 10.66, 6.9], [6.08, 4.42, 1.78], [8.28, 7.68, 0.11]], "Si": [[10.52, 2.51, 9.26], [3.15, 9.11, 9.74], [8.42, 0.35, 9.41], [7.28, 0.68, 5.63], [0.67, 1.58, 0.98], [6.12, 3.2, 7.13], [9.59, 10.36, 1.0], [10.43, 0.26, 5.48], [2.45, 6.46, 3.72], [9.47, 5.35, 10.45], [2.67, 1.29, 2.98], [5.07, 10.46, 0.38], [7.19, 3.87, 0.73], [9.73, 3.73, 2.11], [3.46, 6.19, 9.78], [5.14, 7.78, 7.98], [0.11, 3.99, 6.74], [5.83, 9.13, 5.43], [7.61, 6.83, 4.63], [5.84, 1.83, 9.62], [5.35, 0.2, 3.42]], "Ti": [[10.41, 6.67, 2.62], [7.7, 6.03, 7.76], [1.22, 9.27, 3.68], [5.01, 5.87, 1.84], [9.45, 8.32, 9.72], [1.04, 9.27, 7.52], [0.91, 6.41, 8.76], [7.17, 8.58, 1.16]]}}, "density": {"method": "The volume that VASP's r²SCAN+rVV10 gave after the learned potential's quench.", "known_error": "It was 4% from the measured density (root mean square) in 45 oxide glasses and dense films.", "g_per_cm3": 2.59}, "thermal_conductivity": {"method": "Calculated by the harmonic theory of Allen and Feldman, in r²SCAN+rVV10 without spin, by our plane-wave PAW DFT code. That relaxed the cell's atoms again at its volume, to 0.003 eV/Å, and found its force constants by perturbation theory, at 500 eV and Γ. They were interpolated to 4×4×4 wavevectors, with the long-ranged forces of the Born charges. A mode's diffusivity sums its couplings to the others by the heat flux, and we gave that sum's delta function a Gaussian's standard deviation of 1.5 meV, which is four spacings of the lower half of the modes. The modes have Bose–Einstein statistics, and the structure is frozen at every temperature. Anharmonicity, the long free paths of sound waves, any electrons' heat and a film's interfaces are left out.", "known_error": "It usually reads low, and it failed its check on films. For about 55 bulk oxide glasses at room temperature, it gave a median 0.8 of the measured value, and 0.65 to 1.1 for eight in ten. About a quarter of those were measured as diffusivities, which we multiplied by our own heat capacities. For 19 oxide and nitride films the median was 0.8 too, but that range was 0.5 to 1.6, and it predicted the changes between one laboratory's films no better than assuming none. In–Zn and In–Ga–Zn oxides read 0.45 to 0.75, and no oxide of Hf or Zr could be checked. Other temperatures are nearly unchecked, and the cold values can be much lower still, as Si₃N₄'s was at 100 K.", "at_300_k_w_per_m_k": 0.776, "along_x_y_and_z_at_300_k_w_per_m_k": [0.701, 0.812, 0.816], "by_temperature_w_per_m_k": {"100 K": 0.394, "150 K": 0.54, "200 K": 0.643, "250 K": 0.719, "300 K": 0.776, "400 K": 0.856, "500 K": 0.905, "600 K": 0.938}}, "dielectric_response": {"method": "Perturbation theory in r²SCAN+rVV10 by our DFT code, on a shifted 2×2×2 mesh, with the ions' part from the harmonic modes at Γ. One soft mode can dominate that part in a cell.", "known_error": "These weren't themselves checked against measurements. In 356 oxide cells both constants were a median 2% above those of a method in VASP, whose static constant erred by about 25% against measured oxides. That one was 1.6 to 1.8 times too high for five of nine films with much La or Zr, and only 0.4 to 0.6 of the four highest measured constants, those of Nb₂O₅, SrTa₂O₆, LaLuO₃ and a bismuth borate.", "electronic_dielectric_constant": 2.7, "static_dielectric_constant": 5.74, "mean_born_charges_e": {"B": 2.22, "O": -1.77, "Si": 3.45, "Ti": 3.96}}, "run_times": ["r²SCAN+rVV10 relaxation, perturbation theory with a field and Allen–Feldman sums in our DFT code (97 atoms): 444 s on 16 vCPUs (AMD EPYC)."]}